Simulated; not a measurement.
{"formula": "Pt2Si", "space_group": "P-62m", "property": "barrier to an atom's migration", "of": {"atom": "Pt", "mechanism": "interstitial", "path": "the easiest"}, "method": {"name": "a search for hops in the learned potential PET-MAD, which gave no path to be calculated in r²SCAN", "program": "UPET 0.3.1 and ASE 3.30", "known_error": "For self-interstitials in our tests, plain r²SCAN was within 0.06 eV of the measured barrier in four pure metals, and 0.8 eV above it in platinum."}, "notes": ["Within one search, any second potential only recalculates the energies, with no atom moved, and its figures aren't given here.", "The values leave out spin–orbit coupling.", "The remaining notes are on the crystal's structure and ground state.", "A real form can lie above another if it is made at high pressure or temperature. DFT can also misrank two forms, as r²SCAN puts rutile above anatase, and hcp Co above bcc."], "values": {"barrier_eV": null}, "structure": {"cell": {"a": 6.473, "c": 3.612}, "sites": [["Pt", "3f", 0.3814, 0, 0], ["Pt", "3g", 0.7238, 0, 0.5], ["Si", "1a", 0, 0, 0], ["Si", "2d", "1/3", "2/3", 0.5]], "relaxed_in": "r²SCAN", "starting_structure": "a calculated one from the Materials Project"}, "ground_state": {"method": "r²SCAN", "program": "dft", "energy_above_hull_meV_per_atom": 122, "magnetic_order": "none"}, "notes_on_the_results": {"notes": ["No barrier is given, since the perfect crystal is unstable in the learned potential PET-MAD: relaxed from small random shifts, its atoms end up to 0.8 Å from their sites, and its energy falls by 23 meV per atom, which is too far for the search to follow hops between those sites. That rests on structures that the potential relaxed and DFT didn't.", "The remaining notes are on the crystal's structure and ground state.", "The crystal lies 122 meV per atom above another structure of this formula, a measured one (COD 1539010) in space group I4/mmm."]}, "run_times": {"this_property": ["The learned potential PET-MAD, relaxations and nudged elastic bands for an interstitial's hops, unfinished (55 atoms): 23 s on 16 vCPUs (AMD EPYC)."]}}